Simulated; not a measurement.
{"formula": "Cs2MgFe(CN)6", "space_group": "Fm-3m", "property": "spin–orbit splittings at the band edges", "method": {"name": "r²SCAN with spin–orbit coupling", "program": "dft", "known_error": "In our tests on 11 semiconductors with no atom heavier than tellurium, r²SCAN's split-off energies were typically 5% under the measured ones (in Carrier and Wei, arXiv:cond-mat/0403409), while its gaps are usually too narrow, and its spin splittings have had only one test against measurement (Sakano et al., arXiv:1205.3005)."}, "notes": ["The bands, and so the gap, were made self-consistent with spin–orbit coupling, with no atom moved.", "The crystal has an inversion, which with time reversal keeps every level twofold, so no band's spins are split.", "The remaining notes are on the crystal's structure and ground state.", "The gap in r²SCAN is typically 20 to 30% too narrow, by our tests."], "values": {"r²SCAN_gap_without_the_coupling_eV": 4.62, "r²SCAN_gap_with_the_coupling_eV": 4.57, "valence_top_at": "X", "conduction_bottom_at": "Γ", "valence_spin_splitting_meV": 0, "valence_spin_splitting_coefficient_α_eV_Å": 0, "conduction_spin_splitting_meV": 0, "conduction_spin_splitting_coefficient_α_eV_Å": 0}, "structure": {"cell": {"a": 10.385}, "sites": [["Cs", "8c", 0.25, 0.25, 0.25], ["Mg", "4a", 0, 0, 0], ["Fe", "4b", 0.5, 0.5, 0.5], ["C", "24e", 0.3192, 0, 0], ["N", "24e", 0.2068, 0, 0]], "relaxed_in": "r²SCAN", "starting_structure": "a calculated one from the Materials Project"}, "ground_state": {"method": "r²SCAN", "program": "dft", "energy_above_hull_meV_per_atom": 0, "magnetic_order": "none"}, "notes_on_the_results": {"notes": ["Without the coupling, the conduction edge at Γ is a threefold level. With it, the second pair of levels there lies under 1 meV higher than the first, and the third 49 meV higher. The closest fit to one threefold level has a split-off energy of 49 meV, with the reverse of the coupling's sign in p orbitals. That doesn't count as a value, since without the coupling another level lies only 7.9 meV beyond it, and may be among those pairs.", "Without the coupling, the valence edge isn't a threefold level that lies clear of the other bands, so it gets no split-off energy."]}, "run_times": {"this_property": ["r²SCAN+SOC single point with band energies (16 atoms, 3×3×3 k-mesh, with a search for the band edges over many further k-points): 5 s on 16 vCPUs (AMD EPYC)."]}}